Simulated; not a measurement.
{"material": "amorphous SiO₂/largely crystalline HfO₂ with an oxide layer of 50% Na and 50% Ti", "family": "dipole layers between amorphous silica and largely crystalline hafnia", "design": {"dopant": "Ti", "codopant": "Na", "share": 50}, "added_cations_1e14_per_cm2": {"Na": 3.63, "Ti": 3.63}, "method": "Learned potentials made this structure. NEP89 quenched the two films, and PET-MAD relaxed them, and then, with every mass set to 25 u, melted the middle of the stack at 5000 K, held it at 3200 K for 4.5 ps, cooled it to 1400 K in 9 ps and then to 100 K, and relaxed it. r²SCAN at 500 eV (PAW, Γ point, dipole correction) then relaxed it for up to 12 steps, towards 0.12 eV/Å. Atoms tagged 0 stayed where the potentials put them, and those tagged 2 moved as one body. The undoped stacks' and crystalline oxides' values were calculated beforehand in the DFT code, with the same PAW files. A threshold shift is the vacuum step of a blank, which is the same stack with a layer of HfO₂, less this stack's.", "check_against_measurements": "This method missed its check: for six elements, differences between mean shifts were 0.32 V off, where 0.25 was allowed and predicting no change gives 0.44. That supports a large change's direction, and not its size. The other quantities are unchecked. No measured shift was compared for Na. Measured with Ti alone, in other stacks: about +0.25 V for 1 nm of its oxide (Maeng et al., Applied Physics Letters 96, 082905, 2010).", "limits": "There is no silicon channel, gate metal or fixed charge, and the layer was put at the interface by hand. The potentials have no explicit long-range electrostatics. PET-MAD's energies favour large dipoles more than r²SCAN's do, so it probably exaggerates differences between layers. The slab's free faces can set its gap. The melt's height is fixed by an assumed volume for each oxide, which the added thickness mostly repeats.", "note": "This is one small glass. Its step scatters from glass to glass by 0.6 to 1.2 V, depending on the layer, so only the mean of many is a prediction. A state's shares are as the DFT code divides it among the atoms, and another division would give other shares.", "zero_of_the_shifts": "The blank only adds HfO₂ to HfO₂, which should shift nothing, yet its vacuum step lies 0.26 ± 0.05 V from that of the stack with no layer, for an unknown cause. So the zero of these shifts is unsure by about that much, and those from the blank were mostly more negative than the measured ones.", "threshold_shift_of_all_cells_V": {"mean": -0.97, "standard_error": 0.075, "cells": 127, "mean_from_the_stack_with_no_layer": -0.704}, "r2SCAN": {"vacuum_step_hafnia_less_silica_eV": -0.717, "slab_gap_eV": 3.222, "highest_filled_state_shares": {"Si": 0.0, "O": 0.95, "Hf": 0.04, "Na": 0.0, "Ti": 0.0}, "lowest_empty_state_shares": {"Si": 0.01, "O": 0.18, "Hf": 0.0, "Na": 0.01, "Ti": 0.8}, "threshold_shift_V": -0.763, "largest_force_left_eV_per_angstrom": 0.065, "dopants": {"Na": {"effective_coordination_number": 4.41, "oxygen_bond_angstrom": 2.392, "share_of_its_oxygens_on_Si": 0.58, "share_of_its_oxygens_on_Hf": 0.42}, "Ti": {"effective_coordination_number": 4.48, "oxygen_bond_angstrom": 1.866, "share_of_its_oxygens_on_Si": 0.59, "share_of_its_oxygens_on_Hf": 0.35}}, "Si_O_Si_bridges": 41, "oxygens_on_one_Si": 14, "O_O_bonds": 0}, "structure_from_the_learned_potentials": {"cell_angstrom": [10.5, 10.5, 29.0], "elements": "Si O Si O O O O O O Si O O Si O O O Si O O O Si O O O Si O O O O O Si O Si Si Si Si Si Si O O O O O Si Si O O O Si O O Si O Si Si O O Si O Si O O O O Si O O O O O Si O O Hf O O O O O O O O Hf Hf O Hf O O Hf O O O O O O O O O Hf Hf Hf Hf Hf Hf Hf O Hf O O O O O Hf Hf Hf Hf O O O Hf O O O Hf O O O Hf O O O O O Hf Hf O O O O Hf O Hf O O O Na O Na O Ti Na Ti O O O Ti Na O Ti O O O", "tags": "001010011000010001111111000001010000111000110110110101100110010001101110211221221112112121212112221212111221111211212211222211222212122112121221111111111111111111", "positions_angstrom": [[4.132, 8.754, 6.147], [2.688, 8.373, 5.446], [9.192, 1.343, 13.761], [7.721, 10.191, 6.508], [6.13, 7.945, 11.57], [3.812, 10.216, 6.755], [1.936, 1.716, 6.266], [4.159, 2.678, 10.462], [2.732, 6.269, 12.286], [5.612, 3.394, 6.859], [0.353, 2.418, 8.356], [10.269, 0.332, 6.862], [8.254, 7.881, 8.683], [9.251, 2.826, 10.532], [8.756, 3.938, 8.118], [3.432, 5.638, 8.566], [9.342, 2.672, 8.949], [1.774, 1.814, 10.96], [0.226, 6.761, 12.647], [6.658, 2.906, 10.8], [1.472, 7.087, 11.657], [8.202, 3.973, 12.636], [9.368, 5.165, 14.665], [1.28, 6.492, 10.148], [0.407, 1.832, 6.817], [3.043, 1.366, 8.535], [9.001, 9.326, 8.666], [4.945, 4.82, 6.436], [0.233, 7.231, 5.767], [8.817, 8.701, 12.286], [9.237, 6.753, 6.205], [3.67, 7.577, 10.12], [8.638, 3.799, 6.491], [2.546, 6.866, 9.19], [3.883, 5.871, 7.01], [1.753, 7.31, 6.293], [9.405, 7.482, 13.274], [4.246, 10.389, 16.464], [3.585, 10.484, 10.687], [9.83, 2.774, 5.99], [2.514, 5.866, 6.115], [5.71, 3.415, 8.463], [2.36, 2.775, 13.417], [1.614, 1.609, 12.571], [7.04, 8.724, 6.289], [5.524, 0.061, 17.493], [0.08, 1.599, 12.984], [8.46, 1.379, 8.471], [5.401, 3.665, 10.093], [8.093, 1.384, 12.521], [4.424, 7.41, 7.035], [7.68, 7.636, 11.655], [5.634, 8.903, 5.485], [8.293, 4.046, 14.252], [8.023, 2.749, 11.611], [9.16, 6.843, 7.828], [8.917, 5.226, 5.778], [3.141, 1.482, 10.142], [8.105, 7.264, 10.133], [3.354, 1.25, 6.967], [6.888, 8.104, 7.811], [8.068, 6.579, 12.861], [7.098, 3.296, 6.194], [4.581, 2.198, 6.455], [8.854, 0.055, 7.621], [2.372, 0.228, 12.978], [3.988, 8.599, 12.589], [1.863, 7.658, 7.912], [5.107, 6.214, 13.534], [6.831, 4.26, 14.94], [2.928, 9.58, 11.956], [8.114, 7.74, 5.543], [9.159, 1.567, 23.5], [6.755, 1.584, 18.271], [0.044, 5.358, 19.337], [6.35, 1.564, 23.55], [9.16, 5.069, 23.498], [8.593, 8.662, 19.879], [1.42, 3.316, 21.739], [3.915, 8.565, 23.501], [5.061, 8.496, 18.956], [7.115, 6.984, 18.442], [9.172, 9.465, 16.333], [10.454, 10.314, 23.127], [4.248, 1.042, 15.346], [4.214, 3.34, 19.398], [3.91, 1.572, 23.496], [2.767, 4.991, 19.934], [7.788, 1.566, 22.028], [4.438, 8.875, 15.956], [3.951, 6.815, 21.542], [0.208, 10.355, 17.792], [9.166, 8.567, 23.501], [0.035, 1.656, 19.665], [2.762, 8.644, 19.935], [3.907, 5.069, 23.502], [6.349, 5.065, 23.552], [3.945, 3.322, 21.542], [6.819, 4.909, 18.007], [5.204, 6.816, 23.127], [5.991, 8.092, 17.155], [2.539, 5.067, 22.026], [9.493, 3.462, 19.359], [8.99, 6.805, 19.183], [3.937, 6.834, 19.476], [6.67, 3.316, 21.738], [10.457, 6.816, 23.123], [8.039, 3.156, 17.988], [2.818, 6.62, 17.917], [7.972, 1.478, 19.919], [0.97, 5.662, 16.294], [9.196, 3.315, 21.544], [1.637, 4.954, 18.103], [1.436, 1.588, 18.081], [7.787, 5.066, 22.027], [4.061, 10.285, 19.443], [9.199, 10.314, 21.543], [1.101, 5.066, 23.549], [7.99, 4.996, 19.846], [9.357, 0.008, 19.407], [1.1, 1.565, 23.554], [6.356, 8.567, 23.553], [6.674, 10.315, 21.735], [5.2, 3.316, 23.125], [5.232, 5.189, 19.341], [9.708, 7.829, 14.833], [6.675, 6.817, 21.741], [5.207, 10.314, 23.126], [1.423, 10.316, 21.739], [3.95, 10.313, 21.544], [7.379, 8.71, 15.964], [9.2, 6.817, 21.541], [2.86, 3.291, 17.951], [2.542, 8.567, 22.027], [2.536, 1.566, 22.028], [2.719, 1.436, 19.804], [5.639, 6.142, 16.545], [1.426, 6.818, 21.733], [0.35, 3.307, 17.864], [10.45, 3.315, 23.127], [3.027, 0.018, 17.588], [7.792, 8.566, 22.028], [1.107, 8.564, 23.55], [9.855, 7.787, 17.463], [3.79, 4.154, 15.248], [1.668, 8.534, 17.736], [8.721, 5.494, 17.31], [1.534, 5.017, 13.958], [5.152, 5.143, 10.752], [9.82, 6.251, 16.106], [5.708, 8.748, 13.933], [5.258, 5.194, 14.969], [5.275, 1.49, 19.674], [5.581, 3.217, 17.803], [9.27, 0.062, 14.708], [3.055, 2.447, 15.108], [5.241, 9.104, 9.721], [1.69, 1.884, 16.016], [4.5, 6.73, 11.762], [8.834, 2.59, 14.743], [8.164, 0.12, 17.73], [1.603, 8.707, 11.548]]}, "structure_after_r2SCAN": {"cell_angstrom": [10.5, 10.5, 29.0], "elements": "Si O Si O O O O O O Si O O Si O O O Si O O O Si O O O Si O O O O O Si O Si Si Si Si Si Si O O O O O Si Si O O O Si O O Si O Si Si O O Si O Si O O O O Si O O O O O Si O O Hf O O O O O O O O Hf Hf O Hf O O Hf O O O O O O O O O Hf Hf Hf Hf Hf Hf Hf O Hf O O O O O Hf Hf Hf Hf O O O Hf O O O Hf O O O Hf O O O O O Hf Hf O O O O Hf O Hf O O O Na O Na O Ti Na Ti O O O Ti Na O Ti O O O", "tags": "001010011000010001111111000001010000111000110110110101100110010001101110211221221112112121212112221212111221111211212211222211222212122112121221111111111111111111", "positions_angstrom": [[4.132, 8.754, 6.147], [2.688, 8.373, 5.446], [9.212, 1.423, 13.726], [7.721, 10.191, 6.508], [6.131, 8.011, 11.518], [3.812, 10.216, 6.755], [1.936, 1.716, 6.266], [4.151, 2.712, 10.451], [2.743, 6.317, 12.273], [5.612, 3.394, 6.859], [0.353, 2.418, 8.356], [10.269, 0.332, 6.862], [8.254, 7.881, 8.683], [9.242, 2.848, 10.526], [8.756, 3.938, 8.118], [3.432, 5.638, 8.566], [9.342, 2.672, 8.949], [1.77, 1.833, 10.929], [0.219, 6.797, 12.609], [6.646, 2.935, 10.795], [1.475, 7.114, 11.637], [8.191, 4.039, 12.604], [9.415, 5.248, 14.585], [1.284, 6.488, 10.142], [0.407, 1.832, 6.817], [3.043, 1.366, 8.535], [9.001, 9.326, 8.666], [4.945, 4.82, 6.436], [0.233, 7.231, 5.767], [8.831, 8.748, 12.226], [9.237, 6.753, 6.205], [3.669, 7.597, 10.097], [8.638, 3.799, 6.491], [2.546, 6.866, 9.19], [3.883, 5.871, 7.01], [1.753, 7.31, 6.293], [9.41, 7.538, 13.232], [4.291, 10.472, 16.379], [3.591, 10.518, 10.695], [9.83, 2.774, 5.99], [2.514, 5.866, 6.115], [5.71, 3.415, 8.463], [2.411, 2.818, 13.349], [1.62, 1.654, 12.542], [7.04, 8.724, 6.289], [5.573, 0.145, 17.4], [0.083, 1.702, 12.933], [8.46, 1.379, 8.471], [5.395, 3.696, 10.086], [8.083, 1.444, 12.518], [4.424, 7.41, 7.035], [7.677, 7.684, 11.632], [5.634, 8.903, 5.485], [8.329, 4.126, 14.216], [8.014, 2.801, 11.6], [9.16, 6.843, 7.828], [8.917, 5.226, 5.778], [3.144, 1.508, 10.134], [8.114, 7.256, 10.128], [3.354, 1.25, 6.967], [6.888, 8.104, 7.811], [8.048, 6.655, 12.863], [7.098, 3.296, 6.194], [4.581, 2.198, 6.455], [8.854, 0.055, 7.621], [2.328, 0.248, 12.961], [3.99, 8.636, 12.572], [1.863, 7.658, 7.912], [5.148, 6.289, 13.482], [6.876, 4.35, 14.929], [2.919, 9.612, 11.945], [8.114, 7.74, 5.543], [9.224, 1.665, 23.413], [6.806, 1.671, 18.19], [0.095, 5.456, 19.25], [6.415, 1.662, 23.463], [9.225, 5.167, 23.41], [8.641, 8.76, 19.789], [1.485, 3.413, 21.651], [3.98, 8.663, 23.414], [5.117, 8.583, 18.875], [7.176, 7.082, 18.342], [9.218, 9.54, 16.268], [10.519, 10.412, 23.039], [4.298, 1.123, 15.256], [4.27, 3.433, 19.306], [3.975, 1.67, 23.409], [2.818, 5.084, 19.842], [7.852, 1.664, 21.94], [4.475, 8.954, 15.874], [4.016, 6.912, 21.454], [0.254, 10.435, 17.706], [9.23, 8.665, 23.413], [0.09, 1.748, 19.579], [2.822, 8.741, 19.845], [3.972, 5.167, 23.414], [6.414, 5.163, 23.464], [4.01, 3.42, 21.454], [6.867, 5.001, 17.919], [5.269, 6.914, 23.04], [6.04, 8.185, 17.074], [2.603, 5.165, 21.938], [9.538, 3.556, 19.272], [9.042, 6.902, 19.103], [3.979, 6.926, 19.387], [6.735, 3.414, 21.65], [10.522, 6.914, 23.035], [8.088, 3.242, 17.909], [2.863, 6.71, 17.828], [8.028, 1.57, 19.832], [1.022, 5.733, 16.214], [9.261, 3.412, 21.456], [1.688, 5.042, 18.029], [1.483, 1.676, 18.007], [7.852, 5.164, 21.939], [4.114, 10.375, 19.359], [9.264, 10.412, 21.456], [1.165, 5.164, 23.461], [8.044, 5.093, 19.754], [9.408, 0.104, 19.322], [1.164, 1.663, 23.467], [6.421, 8.665, 23.465], [6.738, 10.413, 21.648], [5.264, 3.414, 23.037], [5.282, 5.292, 19.247], [9.743, 7.912, 14.775], [6.74, 6.915, 21.653], [5.272, 10.412, 23.038], [1.488, 10.414, 21.651], [4.014, 10.41, 21.457], [7.425, 8.801, 15.879], [9.264, 6.915, 21.453], [2.916, 3.379, 17.86], [2.607, 8.665, 21.94], [2.601, 1.664, 21.94], [2.776, 1.528, 19.714], [5.664, 6.241, 16.471], [1.491, 6.916, 21.646], [0.404, 3.396, 17.79], [10.515, 3.412, 23.04], [3.076, 0.107, 17.501], [7.856, 8.664, 21.941], [1.171, 8.662, 23.463], [9.917, 7.862, 17.387], [3.814, 4.257, 15.181], [1.734, 8.62, 17.587], [8.771, 5.572, 17.229], [1.61, 5.084, 13.956], [5.156, 5.179, 10.736], [9.876, 6.332, 16.04], [5.747, 8.834, 13.872], [5.291, 5.274, 14.926], [5.333, 1.576, 19.591], [5.628, 3.308, 17.722], [9.314, 0.133, 14.645], [3.103, 2.529, 15.047], [5.199, 9.134, 9.691], [1.73, 1.968, 15.931], [4.513, 6.777, 11.744], [8.867, 2.672, 14.71], [8.21, 0.203, 17.649], [1.607, 8.732, 11.513]]}, "run_times": ["melt and quench of 2 cells with the learned potential PET-MAD, 64 runs (162 atoms): 1,758 to 5,861 s each on 4 vCPUs (AMD EPYC, Intel Xeon).", "r²SCAN relaxation, 127 runs (162 atoms): 90 to 885 s each on 16 vCPUs (AMD EPYC, Intel Xeon).", "HSE06 single point, 4 runs (162 atoms): 445 to 780 s each on 16 vCPUs (AMD EPYC, Intel Xeon)."]}